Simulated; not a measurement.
{"property": "core-level binding energies and their shifts (XPS)", "surface": "Ru(0001), with a quarter layer of O in hcp hollows (2×2)", "species": "MeSO3H (methanesulfonic acid), after a reaction on the surface. It is split into CH3O3S (bonded to the surface's Ru) and H (bonded to the surface's O). Within the adsorbate 1 O–H bond opened. Within the slab 2 Ru–O bonds opened and 1 Ru–O bond formed.", "structure_from": "r²SCAN+rVV10 in our DFT code relaxed it, after a search with a learned potential. That search was for the whole adsorbate and met this product on the way, so other products may lie lower, and the barrier to it wasn't calculated. In that functional it lies at -2.14 eV from the clean slab and the free adsorbate.", "series": ["Core levels of the products of the adsorption of MeSO3H on metals with adsorbed O, changing the metal, with its usual cover of O", "Core levels of the products of the adsorption of MeSO3H on the metals, nitrides and oxides that meet in selective deposition, changing the surface", "Core levels of the products of the adsorption of MeSO3H on Ru(0001), changing how the surface is ended"], "slab": "The slab was cut from the bulk crystal, with 4 atomic layers. The lowest 2 are held at the bulk's places. Here its cell has 64 Ru, 7 O, C, S and 4 H in all, on 1.01 nm², which makes 0.99 of the added species per nm².", "definition": "A binding energy is the energy that takes one electron out of that atom's core shell, with the other electrons relaxed and the nuclei held, as in the main line of an X-ray photoelectron spectrum (XPS). It counts from the Fermi level. For a shift from a gas, the clean face's work function is added. A shift is this line less the other, so that a positive one is a higher binding energy. Its initial-state part is the change in the depth of the shell's Kohn–Sham level without a hole, and its final-state part is the rest, which is negative where the hole is better screened. Satellites, multiplets and vibrations are left out.", "method": "Plane-wave PAW DFT in VASP 6.6.1, in r²SCAN, RPBE and PBEsol, all on that one structure, with a cutoff of 450 eV, real-space projectors, Gaussian smearing of 0.15 eV, a shifted 3×3 mesh, and the Coulomb kernel cut off across the vacuum. The PAW files are Ru, O, C, S_GW and H. Each energy is the difference of two self-consistent total energies, with and without the hole (ΔSCF). The hole is spherical and has no spin, and the rest of the core is frozen. The runs have no spin. The electron goes to the Fermi level. Our own classical correction, for a charge and its mirror image with the calculated dipole, takes out the repulsion of the hole's periodic images. Charges are Bader's, from critic2, and count the hole's own. They're only a rough guide to a shift, since a hole makes its atom's basin swell, and the border between two atoms of one element moves easily. So a species' gain of Bader electrons overstates what the hole draws from the slab, most of all where its atom is bonded to the surface. A bond here is a distance within about 0.4 Å of the sum of two covalent radii.", "scale": "The calculation gives only differences, so each functional is made to match one measured line of each element, which no shift depends on: O 1s at 539.9 eV in H2O gas (as given by Ozaki et al., 2016); S 2p3/2 at 170.2 eV in H2S gas (as given by Jolly, 1980); C 1s at 290.84 eV in CH4 gas (as given by Wang and Chong, 2025); Ru 3d5/2 at 280 eV from the Fermi level in ruthenium (as given by the X-Ray Data Booklet).", "known_errors": "Our lab check was on faces of metals, clean and with atoms or small molecules. r²SCAN missed 19 measured shifts of the substrate's own top atoms by 0.07 eV on average, or 20% of their mean size (RPBE by 0.06 eV and PBEsol by 0.06 eV), and by 0.1 at most, and had the right sign in 15 of the 15 of 0.2 eV or more. It missed 34 binding energies by 0.20 eV on average, or 0.05% (RPBE by 0.26 eV and PBEsol by 0.27 eV), and by 0.7 at most. In a change of those from one species or surface to another it missed by 0.29 eV, or 23% of the changes' mean size. That met our own marks. It had no case like this one, with such a species on this sort of substrate, so these values' errors may be larger. On the molecules by which we chose the PAW files, r²SCAN's shifts differed on average from those of all-electron PySCF, whose whole core relaxes, by 0.03 eV for O (2%; 8 molecules; 0.05 eV in the final-state part alone), 0.29 eV for S (6%; 6 molecules; 0.05 eV in the final-state part alone), 0.05 eV for C (1%; 10 molecules; 0.03 eV in the final-state part alone) and 0.34 eV for Ru (5%; 3 molecules; 0.07 eV in the final-state part alone). In tests on Al, Cu or Ru, a line moved by 0.02 eV on average and 0.07 at most with the holes twice as far apart, at the same coverage (6 holes, in PBEsol); by 0.01 eV on average and 0.02 at most with a finer k-mesh (6 holes, in PBEsol); by 0.04 eV on average and 0.14 at most with a cutoff of 600 eV and exact projectors (6 holes, in r²SCAN). At the top of a tall species the holes' distance moved one by 0.11 eV. No thicker slab of a metal was tested. No shift of a surface species from a free molecule was checked against measurements, and such a one also has the error of the face's vacuum level. The lines are for this coverage, and include the field of the species in the other cells. In three PBEsol tests outside metals, a quarter of the coverage moved a line by 0.14 to 0.37 eV, or 14 to 27% of the species' change to the vacuum level. A line also depends on its structure: bonds 0.02 Å shorter moved one molecule's Hf 4f by 0.22 eV.", "substrate": {"about": "Its own lines are of a hole in a supercell of 96 atoms of the bulk crystal, at the slab's calculated lattice. The scales' crystals have lattices of their own, so even a pure metal's line can differ a little from the one that sets its scale.", "binding_energy_eV": {"Ru 3d5/2": {"r²SCAN": 279.99, "RPBE": 280.0, "PBEsol": 279.99}}, "clean_face's_work_function_eV": {"r²SCAN": 5.21, "RPBE": 5.02, "PBEsol": 5.3}, "work_function_with_the_species_in_r²SCAN_eV": 3.98}, "lines": [{"line": "O 1s", "atom": "O1", "which_is": "O in CH3O3S, bonded to S, and to Ru of the surface", "atoms_like_it_with_itself": 3, "bond_lengths_ang": {"S": [1.47], "surface Ru": [2.19]}, "height_over_the_clean_face's_outermost_heavy_atom_ang": 1.0, "binding_energy_eV": {"r²SCAN": 532.2, "RPBE": 532.12, "PBEsol": 532.22}, "shifts": [{"from": "free MeSO3H's O bonded to S", "eV": {"r²SCAN": -1.03, "RPBE": -1.18, "PBEsol": -0.99}, "initial-state_part_in_r²SCAN_eV": 1.78, "final-state_part_in_r²SCAN_eV": -2.81}], "in_r²SCAN": {"bader_charge_without_and_with_the_hole_e": [-1.29, -0.77], "species'_gain_of_bader_electrons_with_the_hole": 0.38, "range_of_the_like_atoms'_initial-state_shifts_from_this_one_eV": [-0.03, 0.06], "correction_for_the_hole's_images_already_included_eV": -0.05}}, {"line": "S 2p3/2", "atom": "S2", "which_is": "S in CH3O3S, bonded to 3 O and C", "atoms_like_it_with_itself": 1, "bond_lengths_ang": {"O": [1.47, 1.47, 1.48], "C": [1.76]}, "height_over_the_clean_face's_outermost_heavy_atom_ang": 1.4, "binding_energy_eV": {"r²SCAN": 168.51, "RPBE": 168.23, "PBEsol": 168.11}, "shifts": [{"from": "free MeSO3H's S bonded to 3 O and C", "eV": {"r²SCAN": -1.15, "RPBE": -1.27, "PBEsol": -1.14}, "initial-state_part_in_r²SCAN_eV": 1.41, "final-state_part_in_r²SCAN_eV": -2.56}], "in_r²SCAN": {"bader_charge_without_and_with_the_hole_e": [3.15, 2.25], "species'_gain_of_bader_electrons_with_the_hole": 0.44, "correction_for_the_hole's_images_already_included_eV": -0.06}}, {"line": "C 1s", "atom": "C3", "which_is": "C in CH3O3S, bonded to 3 H and S", "atoms_like_it_with_itself": 1, "bond_lengths_ang": {"H": [1.09, 1.09, 1.09], "S": [1.76]}, "height_over_the_clean_face's_outermost_heavy_atom_ang": 3.2, "doubt": "With a hole in every cell the work function is under 2 eV, so the species probably draws too many electrons. In one such test, putting the holes twice as far apart cut those by 30%, and the line by 0.11 eV.", "binding_energy_eV": {"r²SCAN": 286.45, "RPBE": 286.41, "PBEsol": 286.32}, "shifts": [{"from": "free MeSO3H's C bonded to 3 H and S", "eV": {"r²SCAN": -0.47, "RPBE": -0.58, "PBEsol": -0.48}, "initial-state_part_in_r²SCAN_eV": 1.2, "final-state_part_in_r²SCAN_eV": -1.67}], "in_r²SCAN": {"bader_charge_without_and_with_the_hole_e": [-0.21, -1.19], "species'_gain_of_bader_electrons_with_the_hole": 0.44, "correction_for_the_hole's_images_already_included_eV": -0.22}}, {"line": "Ru 3d5/2", "atom": "Ru4", "which_is": "surface Ru bonded to 9 Ru, and to O of the species", "atoms_like_it_with_itself": 3, "bond_lengths_ang": {"Ru": "2.55 to 2.78", "species O": [2.26]}, "height_over_the_clean_face's_outermost_heavy_atom_ang": -1.2, "binding_energy_eV": {"r²SCAN": 279.91, "RPBE": 279.91, "PBEsol": 279.93}, "shifts": [{"from": "the substrate's own line", "eV": {"r²SCAN": -0.08, "RPBE": -0.08, "PBEsol": -0.06}, "initial-state_part_in_r²SCAN_eV": -0.07, "final-state_part_in_r²SCAN_eV": -0.01}], "in_r²SCAN": {"bader_charge_without_and_with_the_hole_e": [0.15, -0.15], "range_of_the_like_atoms'_initial-state_shifts_from_this_one_eV": [-0.14, 0.04], "correction_for_the_hole's_images_already_included_eV": 0.0}}, {"line": "O 1s", "atom": "O5", "which_is": "surface O bonded to H and 2 Ru", "atoms_like_it_with_itself": 1, "bond_lengths_ang": {"H": [0.97], "Ru": [2.11, 2.14]}, "hydrogen_bonds": ["donated to O, 1.89 Å from the H"], "height_over_the_clean_face's_outermost_heavy_atom_ang": 0.5, "binding_energy_eV": {"r²SCAN": 530.61, "RPBE": 530.68, "PBEsol": 530.8}, "in_r²SCAN": {"bader_charge_without_and_with_the_hole_e": [-1.13, -0.78], "correction_for_the_hole's_images_already_included_eV": -0.01}}], "agreement_of_the_functionals": {"shifts_whose_sign_they_agree_on": 3, "shifts_whose_sign_they_disagree_on": 0, "other_shifts_within_0.1_eV_of_zero_in_one_or_more": 1, "their_mean_span": "0.12 eV, or 17% of the shifts' mean size"}, "clean_face's_top_atoms'_binding_energies_in_r²SCAN_eV": ["O bonded to 3 Ru, 0.0 Å deep: 530.12", "Ru bonded to O and 9 Ru, 1.1 Å deep: 280.10", "Ru bonded to 9 Ru, 1.2 Å deep: 279.49", "Ru bonded to 12 Ru, 3.2 Å deep: 280.20"], "structure": {"about": "In Å, with z along the outward normal. The atoms with lines are numbered, and the rest of the species and the slab's nearest atoms follow.", "cell_ang": [[10.788, 0.0, 0.0], [-5.394, 9.343, 0.0], [0.0, 0.0, 22.0]], "atoms": ["O1 0.00 0.00 0.00", "S2 1.22 -0.69 0.47", "C3 1.15 -0.66 2.22", "Ru4 2.63 0.12 -2.18", "O5 4.85 -1.17 -0.49", "O 2.45 0.05 0.08", "O 1.27 -2.11 0.07", "H 0.25 -1.19 2.52", "H 1.12 0.38 2.53", "H 2.04 -1.16 2.60", "H 4.14 -0.78 0.05", "Ru 5.29 0.01 -2.18", "Ru 4.06 -2.27 -2.14", "Ru -0.06 0.06 -2.19", "Ru 1.27 -2.31 -2.14", "Ru 1.29 0.86 -4.21", "Ru 3.98 0.86 -4.22", "Ru 2.65 -1.51 -4.21", "Ru 1.37 2.39 -2.13", "Ru 3.91 2.39 -2.13", "Ru 6.64 -2.33 -2.14", "O -2.73 -1.49 -1.00", "O -0.06 3.17 -0.98", "Ru -1.33 -2.34 -2.14", "Ru -2.76 0.16 -2.11", "Ru -1.50 2.37 -2.11", "Ru -0.07 -4.53 -2.12"]}, "run_times": ["the ground state of a slab in VASP, in PBEsol and then RPBE and then r²SCAN (77 atoms): 1,571 s on 16 vCPUs (AMD EPYC).", "a core hole of a slab in VASP, in PBEsol and then RPBE and then r²SCAN, 5 runs (77 atoms): 1,144 to 2,185 s each on 16 vCPUs (AMD EPYC, Intel Xeon)."]}